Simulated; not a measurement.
{"formula": "Ba2Pt5B4", "space_group": "C2/m", "property": "Bader charges", "method": {"name": "r²SCAN, with Bader's analysis of the density", "program": "our DFT code", "known_error": "In our tests on over 100 crystals, our DFT code's and VASP's mean charges of an element differed by 0.01 e in the median, and by about 0.3 e at most, in perchlorates, where our DFT code's match a calculation with all the electrons."}, "notes": ["Sites are numbered by element in the order of the structure's list, and are given only where an element's atoms differ by 0.05 e or more.", "A Bader charge is not an oxidation state: in a salt it's usually smaller, and in an alloy it also counts how the atoms share the space.", "Our own script averages the atoms' charges, and gives any maximum of the density on a bond between two like atoms of a non-metal or metalloid to those atoms.", "Electrons between the atoms, as in an electride, count as an atom's unless the density has a maximum there.", "The values leave out spin–orbit coupling."], "structure": {"cell": {"a": 10.294, "b": 5.562, "c": 7.495, "beta": 123.87}, "sites": [["Ba", "4i", 0.2828, 0, 0.878], ["Pt", "2a", 0, 0, 0], ["Pt", "8j", 0.0769, 0.243, 0.376], ["B", "4i", 0.22, 0, 0.3262], ["B", "4i", 0.4032, 0, 0.3833]], "relaxed_in": "r²SCAN", "starting_structure": "a calculated one from the Alexandria database"}, "values": {"mean_charges_e": {"Ba": 1.33, "Pt": -0.51, "B": -0.03}, "charges_of_unlike_sites_e": {"Pt1": -0.68, "Pt2": -0.47, "B1": 0.12, "B2": -0.18}, "mean_basin_volumes_Å3": {"Ba": 22.7, "Pt": 20.0, "B": 8.2}}, "ground_state": {"method": "r²SCAN", "program": "our DFT code", "energy_above_hull_meV_per_atom": 45, "magnetic_order": "none"}, "run_times": {"this_property": ["Our DFT code, r²SCAN single point with Bader charges (11 atoms, 525 k-points): 20 s on 16 vCPUs (AMD EPYC)."]}}